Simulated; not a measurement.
{"formula": "HgSe", "space_group": "P3_221", "property": "point defect", "of": {"defect": "interstitial Se"}, "method": {"name": "r²SCAN+rVV10 supercell at one k-point, searched from several starting structures in PBEsol, corrected for its size, and set against HSE06's band edges", "program": "VASP 6.6.1, with our DFT code for the band edges and the permittivity, and pydefect 0.10.1 for the correction", "known_error": "This sort of defect wasn't checked systematically, but donors' levels deeper than 0.1 eV were 0.4 eV from measured ones on average, and anion vacancies' 0.6 eV; formation energies were 0.5 eV off for Schottky and Frenkel pairs, nearly all in halides, and a like calculation of neutral oxygen vacancies was 0.8 eV off."}, "notes": ["Charges from +2 to −2 were calculated, in a supercell of 54 atoms whose images lie 12.3 Å apart. There, at one mean-value k-point, away from Γ, VASP relaxed 17 defect structures with PBEsol, and then, with r²SCAN+rVV10, the best at each charge that the defect held. A relaxation stops, often at its first step in the second functional, once it is predicted to gain under 4 meV more in the first or 8 meV in the second, and that gain is counted. One that runs out of steps may have up to 50 meV left. The size correction (after Kumagai and Oba) uses a static permittivity of 20 to 29 by axis.", "The remaining notes are on the crystal's structure and ground state.", "Without spin–orbit coupling, a narrow gap in r²SCAN+rVV10 of a compound of Sb, Te, Hg or Tl can be too wide as well as too narrow."], "caution": "Some of these results are doubtful; see the notes after them.", "structure": {"cell": {"a": 4.299, "c": 9.793}, "sites": [["Hg", "3a", 0.3041, 0, "2/3"], ["Se", "3b", 0.4857, 0, "1/6"]], "relaxed_in": "r²SCAN+rVV10", "starting_structure": "a calculated one from the Materials Project"}, "values": {"host_band_gap_eV": 1.42, "stable_charges": [2, 1, 0], "transition_levels": [{"charges": "+2/+1", "above_valence_band_eV": 0.17, "below_conduction_band_eV": 1.25}, {"charges": "+1/0", "above_valence_band_eV": 0.39, "below_conduction_band_eV": 1.03}], "formation_energy_with_fermi_level_at_valence_band_top_eV": {"+2": 0.71, "+1": 0.88, "0": 1.27}, "formation_energy_with_fermi_level_in_mid_gap_eV": 1.27, "growth_for_these_energies": {"favours_the_defect": "most", "chemical_potentials_from_elements_at_0_K_eV": {"Se": 0.0}, "in_equilibrium_with": ["elemental Se"]}, "opposite_growth": {"chemical_potentials_from_elements_at_0_K_eV": {"Se": -0.51}, "in_equilibrium_with": ["elemental Hg"], "adds_to_formation_energy_eV": 0.51}, "unpaired_electrons": {"+2": 0, "+1": 1, "0": 0}, "capture_of_a_carrier": {"charge_before": 1, "captures": "electron", "zero_phonon_line_eV": 1.03, "relaxation_energy_eV": 0.26, "mean_phonon_energy_meV": 18, "huang_rhys_factor": 14.3, "classical_barrier_to_nonradiative_capture_eV": 0.58, "emission_peak_if_radiative_eV": 0.77, "emission_width_at_300_K_eV": 0.28}}, "ground_state": {"method": "r²SCAN+rVV10", "program": "our DFT code", "energy_above_hull_meV_per_atom": 0, "magnetic_order": "none"}, "notes_on_the_results": {"notes": ["Aligned by the mean electrostatic potential, HSE06's valence-band top lies 0.24 eV below r²SCAN+rVV10's, and its conduction-band bottom 0.16 eV above r²SCAN+rVV10's, whose gap is 1.02 eV with the supercell's settings. These values leave out spin–orbit coupling, which narrows the ground state's gap by 0.02 eV. Unless it is said below, a deep level stays put while those edges move, so its depth changes by that edge's shift.", "At a charge of 0, it has 1 Se at 2.39 Å and 2 Hg at 2.68 Å, and one Se atom has moved 1.1 Å away from it. At a charge of +1, with one unpaired electron and 64% of the atoms' spin on two Se, it has 1 Se at 2.31 Å and 2 Hg at 2.71 to 2.78 Å, and one Se atom has moved 1.0 Å away from it. At a charge of +2, it has 2 Se at 2.38 to 2.61 Å and 1 Hg at 2.56 Å, and one Hg atom has moved 1.2 Å away from it.", "At a charge of +1 the defect can capture an electron from the conduction-band bottom, which frees 1.03 eV. The atoms then move, by 4.8 amu^½ Å in mass-weighted distance, and give 0.26 eV to phonons, so the emission peaks at 0.77 eV. Of that relaxation, 0.10 eV is the correction for the cell's size, mostly for the ions' polarisation beyond it. The motion and its forces are only those within the cell. By the forces that set off that motion, the phonons' mean energy is 18 meV, and so the Huang–Rhys factor is 14. That makes the band 0.16 eV wide at half its height in the cold, and 0.28 eV at 300 K. The two states' parabolas cross 0.58 eV up, which is the classical barrier to capture without light. Any error in HSE06's gap passes into these energies. Stiff modes rule the phonons' mean energy, so the Huang–Rhys factor is a lower bound. In our tests in GaN, this method's emission peaks were 0.15 to 0.9 eV too low.", "That near the valence-band top, and at so high a charge, (+2/+1) may not lie in the gap at all, given the error of the correction for the cell's size.", "The level (+2/+1) lies inside r²SCAN's own valence band, and would leave the gap if it moved with that edge to HSE06's. The charge +1 is stable by only 0.11 eV, which is within this method's error, so it may not be stable at all. Each charge's spin was chosen at a k-point that splits degenerate levels, and in PBEsol unless another came close there, so a higher one may be the true one. Only the nearest neighbours are listed, so longer bonds may be left out."]}, "run_times": {"this_property": ["Our DFT code, r²SCAN single point, 2 runs (6 atoms): 6 s (81 k-points) and 8 s (243 k-points) on 4 vCPUs.", "Our DFT code, r²SCAN single point with band energies, 5 runs (6 atoms): from 3 s (81 k-points, bands at 19 k-points) to 16 s (81 k-points, bands at 69 k-points) on 4 vCPUs, summing to 39 s.", "Our DFT code, HSE06 single point with band energies (6 atoms, 144 k-points, bands at 2 k-points): 47 s on 16 vCPUs (AMD EPYC).", "Our DFT code, r²SCAN DFPT Γ-point phonons, permittivity and Born charges with their ground state (6 atoms, 196 k-points, further k-points of its own for the field's response): 79 s on 4 vCPUs (AMD EPYC 9R45).", "pydefect, finite-size charge corrections, 16 runs: 2 s each on 4 vCPUs, summing to 32 s.", "Its runs, timed or not, include those on the perfect crystal, and any on an element, but not those behind its hull of competing phases."]}}